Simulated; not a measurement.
{"formula": "Tl2AgUBr8", "space_group": "P2/m", "property": "Bader charges", "method": {"name": "r²SCAN+U (U = 1 eV on uranium), with Bader's analysis of the density", "program": "our DFT code", "known_error": "In our tests on over 100 crystals, our DFT code's and VASP's mean charges of an element differed by 0.01 e in the median, and by about 0.3 e at most, in perchlorates, where our DFT code's match a calculation with all the electrons."}, "notes": ["A Bader charge is not an oxidation state: in a salt it's usually smaller, and in an alloy it also counts how the atoms share the space.", "Our own script averages the atoms' charges, and gives any maximum of the density on a bond between two like atoms of a non-metal or metalloid to those atoms.", "The values leave out spin–orbit coupling.", "The remaining notes are on the crystal's structure and ground state.", "The ground state's moments on uranium are the spins alone, without the orbital moments that spin–orbit coupling brings. The real moments on uranium, and their order, may be quite different, or they may vanish.", "In our tests on UO₂, CeO₂ and CeF₃, the gap in r²SCAN+U was about 1 to 3 eV too narrow (against the measured gaps in Chen and Kaltsoyannis, J. Phys. Chem. C 126, 11426, 2022; Lukens et al., Chemical Science, 2023; and Itoh et al., Journal of Luminescence, 2009).", "r²SCAN+U can choose the wrong magnetic order, or give one to a crystal that really has none."], "caution": "The crystal's structure or ground state is in some doubt; see the notes after the results.", "structure": {"cell": {"a": 6.948, "b": 9.756, "c": 6.919, "beta": 96.4}, "sites": [["Tl", "2i", 0, 0.2279, 0], ["Ag", "1g", 0.5, 0, 0.5], ["U", "1h", 0.5, 0.5, 0.5], ["Br", "2m", 0.2795, 0, 0.1862], ["Br", "2n", 0.2821, 0.5, 0.1514], ["Br", "4o", 0.2748, 0.3002, 0.6243]], "relaxed_in": "r²SCAN+U (U = 1 eV on uranium)", "starting_structure": "a calculated one from the Alexandria database"}, "values": {"mean_charges_e": {"Tl": 0.73, "Ag": 0.5, "U": 2.3, "Br": -0.53}, "mean_basin_volumes_Å3": {"Tl": 34.3, "Ag": 26.1, "U": 18.8, "Br": 40.5}}, "ground_state": {"method": "r²SCAN+U", "program": "our DFT code", "energy_above_hull_meV_per_atom": 57, "magnetic_order": "antiferromagnetic", "kind_of_order_is_decided_in_this_method": false}, "notes_on_the_results": {"notes": ["The basins leave out 6% of the cell, where the density is under 0.001 electrons per bohr³.", "The remaining notes are on the crystal's structure and ground state.", "The magnetic order is undecided, since the lowest states are too close to rank with confidence."]}, "run_times": {"this_property": ["Our DFT code, r²SCAN+U single point with Bader charges (24 atoms, 56 k-points, spin-polarised): 89 s on 16 vCPUs (Intel Xeon)."]}}